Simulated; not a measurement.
{"formula": "Ba2V2Te2O11", "space_group": "P2_1/m", "property": "infrared spectrum", "method": {"name": "r²SCAN, from the harmonic vibrations at Γ and the Born charges", "program": "dft", "known_error": "In our tests of r²SCAN on 200 measured infrared and Raman lines of 41 crystals, half of the frequencies were within 1.6% and nine in ten within 7%, soft ones worst, but no intensity was compared with a measurement."}, "notes": ["By symmetry, the optical modes are 30Ag + 21Bg, seen in Raman spectra alone; and 20Au + 28Bu, seen in infrared spectra alone.", "Only a few kinds of bond are examined in naming a mode's motion, so it may also stretch others.", "The lines are at their harmonic, transverse frequencies. Stability away from Γ wasn't calculated. Intensities are areas, averaged over directions and for a mole of the formula as it's written. A relative one has the largest as 100, and is null where symmetry forbids the line. Brackets give the direction of the field that is absorbed. Only the main shares of the kinetic energy are given.", "The values leave out spin–orbit coupling.", "The remaining notes are on the crystal's structure and ground state.", "In our tests on thirteen oxides of pentavalent V, the gap in r²SCAN was from 13% narrower than the measured one to 30% wider, and more often wider."], "caution": "Some of these results are doubtful; see the notes after them.", "structure": {"cell": {"a": 7.525, "b": 7.684, "c": 9.629, "beta": 93.81}, "sites": [["Ba", "2e", 0.1313, 0.25, 0.3556], ["Ba", "2e", 0.8662, 0.25, 0.9275], ["V", "2e", 0.3887, 0.25, 0.0754], ["V", "2e", 0.6854, 0.25, 0.5131], ["Te", "4f", 0.289, 0.0359, 0.7382], ["O", "2e", 0.1959, 0.25, 0.6464], ["O", "2e", 0.3385, 0.25, 0.8896], ["O", "2e", 0.4846, 0.25, 0.4346], ["O", "2e", 0.6145, 0.25, 0.1175], ["O", "2e", 0.6787, 0.25, 0.6832], ["O", "4f", 0.082, 0.5195, 0.8195], ["O", "4f", 0.1949, 0.5676, 0.5507], ["O", "4f", 0.2957, 0.0751, 0.1422]], "relaxed_in": "r²SCAN", "starting_structure": "a measured one from the Crystallography Open Database"}, "values": {"infrared_active_lines": 48, "strongest_line_cm-1": 593, "its_intensity_km_per_mol": 1734, "total_intensity_km_per_mol": 12950, "highest_polar_longitudinal_frequency_cm-1": 993, "lines": [{"frequency_cm-1": 40, "symmetry": "Bg", "relative_intensity": null, "raman_active": true, "kinetic_energy": "Te 57%, O 20%"}, {"frequency_cm-1": 48, "symmetry": "Au (∥ b)", "relative_intensity": 5, "raman_active": false, "kinetic_energy": "O 37%, Te 35%, Ba 20%"}, {"frequency_cm-1": 55, "symmetry": "Ag", "relative_intensity": null, "raman_active": true, "kinetic_energy": "Ba 53%, O 20%, Te 16%"}, {"frequency_cm-1": 56, "symmetry": "Bg", "relative_intensity": null, "raman_active": true, "kinetic_energy": "Ba 56%, Te 29%"}, {"frequency_cm-1": 59, "symmetry": "Bg", "relative_intensity": null, "raman_active": true, "kinetic_energy": "O 49%, Ba 22%, V 16%"}, {"frequency_cm-1": 61, "symmetry": "Ag", "relative_intensity": null, "raman_active": true, "kinetic_energy": "Ba 31%, Te 31%, O 30%"}, {"frequency_cm-1": 64, "symmetry": "Bu (⊥ b)", "relative_intensity": 1, "raman_active": false, "kinetic_energy": "Ba 62%, O 24%"}, {"frequency_cm-1": 65, "symmetry": "Ag", "relative_intensity": null, "raman_active": true, "kinetic_energy": "Ba 51%, O 22%, Te 21%"}, {"frequency_cm-1": 67, "symmetry": "Au (∥ b)", "relative_intensity": 2, "raman_active": false, "kinetic_energy": "Ba 75%"}, {"frequency_cm-1": 79, "symmetry": "Bg", "relative_intensity": null, "raman_active": true, "kinetic_energy": "Ba 47%, Te 26%, O 25%"}, {"frequency_cm-1": 80, "symmetry": "Au (∥ b)", "relative_intensity": 2, "raman_active": false, "kinetic_energy": "Ba 57%, Te 23%, O 17%"}, {"frequency_cm-1": 82, "symmetry": "Bu (⊥ b)", "relative_intensity": 3, "raman_active": false, "kinetic_energy": "Ba 40%, O 35%, V 20%"}, {"frequency_cm-1": 82, "symmetry": "Ag", "relative_intensity": null, "raman_active": true, "kinetic_energy": "Ba 86%"}, {"frequency_cm-1": 92, "symmetry": "Ag", "relative_intensity": null, "raman_active": true, "kinetic_energy": "O 42%, Ba 28%, Te 18%"}, {"frequency_cm-1": 96, "symmetry": "Au (∥ b)", "relative_intensity": 0, "raman_active": false, "kinetic_energy": "O 51%, Te 41%"}, {"frequency_cm-1": 96, "symmetry": "Bu (⊥ b)", "relative_intensity": 3, "raman_active": false, "kinetic_energy": "O 45%, Ba 44%"}, {"frequency_cm-1": 97, "symmetry": "Bg", "relative_intensity": null, "raman_active": true, "kinetic_energy": "O 45%, Te 28%, Ba 22%"}, {"frequency_cm-1": 100, "symmetry": "Ag", "relative_intensity": null, "raman_active": true, "kinetic_energy": "Ba 66%, Te 18%, O 15%"}, {"frequency_cm-1": 105, "symmetry": "Au (∥ b)", "relative_intensity": 8, "raman_active": false, "kinetic_energy": "O 41%, Te 39%, V 16%"}, {"frequency_cm-1": 105, "symmetry": "Bg", "relative_intensity": null, "raman_active": true, "kinetic_energy": "O 56%, V 20%"}, {"frequency_cm-1": 106, "symmetry": "Bu (⊥ b)", "relative_intensity": 5, "raman_active": false, "kinetic_energy": "Ba 68%, Te 17%"}, {"frequency_cm-1": 110, "symmetry": "Au (∥ b)", "relative_intensity": 26, "raman_active": false, "kinetic_energy": "O 59%, V 17%, Te 17%"}, {"frequency_cm-1": 116, "symmetry": "Bu (⊥ b)", "relative_intensity": 0, "raman_active": false, "kinetic_energy": "Ba 48%, O 42%"}, {"frequency_cm-1": 119, "symmetry": "Bg", "relative_intensity": null, "raman_active": true, "kinetic_energy": "O 49%, Ba 22%, Te 20%"}, {"frequency_cm-1": 122, "symmetry": "Bu (⊥ b)", "relative_intensity": 15, "raman_active": false, "kinetic_energy": "O 43%, Ba 39%, V 17%"}, {"frequency_cm-1": 123, "symmetry": "Ag", "relative_intensity": null, "raman_active": true, "kinetic_energy": "O 40%, Ba 36%"}, {"frequency_cm-1": 135, "symmetry": "Ag", "relative_intensity": null, "raman_active": true, "kinetic_energy": "O 53%, V 40%"}, {"frequency_cm-1": 136, "symmetry": "Bg", "relative_intensity": null, "raman_active": true, "kinetic_energy": "O 50%, Te 35%"}, {"frequency_cm-1": 142, "symmetry": "Au (∥ b)", "relative_intensity": 0, "raman_active": false, "kinetic_energy": "O 78%, Te 19%"}, {"frequency_cm-1": 142, "symmetry": "Ag", "relative_intensity": null, "raman_active": true, "kinetic_energy": "O 50%, Ba 30%, V 16%"}, {"frequency_cm-1": 153, "symmetry": "Bu (⊥ b)", "relative_intensity": 5, "raman_active": false, "kinetic_energy": "O 65%"}, {"frequency_cm-1": 155, "symmetry": "Au (∥ b)", "relative_intensity": 8, "raman_active": false, "kinetic_energy": "O 72%, Te 27%"}, {"frequency_cm-1": 155, "symmetry": "Bg", "relative_intensity": null, "raman_active": true, "kinetic_energy": "O 73%, Te 22%"}, {"frequency_cm-1": 160, "symmetry": "Ag", "relative_intensity": null, "raman_active": true, "kinetic_energy": "O 85%"}, {"frequency_cm-1": 167, "symmetry": "Bu (⊥ b)", "relative_intensity": 5, "raman_active": false, "kinetic_energy": "O 50%, Te 27%, V 20%"}, {"frequency_cm-1": 178, "symmetry": "Ag", "relative_intensity": null, "raman_active": true, "kinetic_energy": "O 56%, V 22%, Te 20%"}, {"frequency_cm-1": 181, "symmetry": "Bg", "relative_intensity": null, "raman_active": true, "kinetic_energy": "O 73%, Te 17%"}, {"frequency_cm-1": 185, "symmetry": "Au (∥ b)", "relative_intensity": 4, "raman_active": false, "kinetic_energy": "O 75%, Te 17%"}, {"frequency_cm-1": 189, "symmetry": "Bu (⊥ b)", "relative_intensity": 5, "raman_active": false, "kinetic_energy": "O 53%, V 25%"}, {"frequency_cm-1": 189, "symmetry": "Ag", "relative_intensity": null, "raman_active": true, "kinetic_energy": "Te 70%, O 20%"}, {"frequency_cm-1": 199, "symmetry": "Bu (⊥ b)", "relative_intensity": 0, "raman_active": false, "kinetic_energy": "Te 56%, O 38%"}, {"frequency_cm-1": 207, "symmetry": "Ag", "relative_intensity": null, "raman_active": true, "kinetic_energy": "O 83%"}, {"frequency_cm-1": 211, "symmetry": "Bu (⊥ b)", "relative_intensity": 1, "raman_active": false, "kinetic_energy": "O 74%, V 16%"}, {"frequency_cm-1": 213, "symmetry": "Au (∥ b)", "relative_intensity": 0, "raman_active": false, "kinetic_energy": "O 94%"}, {"frequency_cm-1": 215, "symmetry": "Bg", "relative_intensity": null, "raman_active": true, "kinetic_energy": "O 90%"}, {"frequency_cm-1": 233, "symmetry": "Ag", "relative_intensity": null, "raman_active": true, "kinetic_energy": "O 45%, V 32%, Te 23%"}, {"frequency_cm-1": 242, "symmetry": "Bu (⊥ b)", "relative_intensity": 6, "raman_active": false, "kinetic_energy": "O 58%, V 23%, Te 19%"}, {"frequency_cm-1": 257, "symmetry": "Au (∥ b)", "relative_intensity": 3, "raman_active": false, "kinetic_energy": "O 89%"}, {"frequency_cm-1": 258, "symmetry": "Bu (⊥ b)", "relative_intensity": 15, "raman_active": false, "kinetic_energy": "O 75%, Te 16%"}, {"frequency_cm-1": 264, "symmetry": "Ag", "relative_intensity": null, "raman_active": true, "kinetic_energy": "O 84%"}, {"frequency_cm-1": 265, "symmetry": "Bg", "relative_intensity": null, "raman_active": true, "kinetic_energy": "O 91%"}, {"frequency_cm-1": 267, "symmetry": "Bg", "relative_intensity": null, "raman_active": true, "kinetic_energy": "O 89%"}, {"frequency_cm-1": 272, "symmetry": "Au (∥ b)", "relative_intensity": 45, "raman_active": false, "kinetic_energy": "O 84%"}, {"frequency_cm-1": 293, "symmetry": "Ag", "relative_intensity": null, "raman_active": true, "kinetic_energy": "O 96%"}, {"frequency_cm-1": 296, "symmetry": "Bu (⊥ b)", "relative_intensity": 3, "raman_active": false, "kinetic_energy": "O 96%"}, {"frequency_cm-1": 315, "symmetry": "Au (∥ b)", "relative_intensity": 6, "raman_active": false, "kinetic_energy": "O 90%"}, {"frequency_cm-1": 327, "symmetry": "Bg", "relative_intensity": null, "raman_active": true, "kinetic_energy": "O 98%"}, {"frequency_cm-1": 335, "symmetry": "Au (∥ b)", "relative_intensity": 7, "raman_active": false, "kinetic_energy": "O 84%, V 15%"}, {"frequency_cm-1": 341, "symmetry": "Ag", "relative_intensity": null, "raman_active": true, "kinetic_energy": "O 94%"}, {"frequency_cm-1": 343, "symmetry": "Bg", "relative_intensity": null, "raman_active": true, "kinetic_energy": "O 83%, V 17%"}, {"frequency_cm-1": 349, "symmetry": "Au (∥ b)", "relative_intensity": 0, "raman_active": false, "kinetic_energy": "O 84%"}, {"frequency_cm-1": 352, "symmetry": "Bu (⊥ b)", "relative_intensity": 0, "raman_active": false, "kinetic_energy": "O 88%"}, {"frequency_cm-1": 360, "symmetry": "Bu (⊥ b)", "relative_intensity": 6, "raman_active": false, "kinetic_energy": "O 86%"}, {"frequency_cm-1": 361, "symmetry": "Bg", "relative_intensity": null, "raman_active": true, "kinetic_energy": "O 80%, V 19%"}, {"frequency_cm-1": 367, "symmetry": "Ag", "relative_intensity": null, "raman_active": true, "kinetic_energy": "O 84%"}, {"frequency_cm-1": 370, "symmetry": "Bu (⊥ b)", "relative_intensity": 5, "raman_active": false, "kinetic_energy": "O 82%"}, {"frequency_cm-1": 371, "symmetry": "Ag", "relative_intensity": null, "raman_active": true, "kinetic_energy": "O 83%, V 16%"}, {"frequency_cm-1": 376, "symmetry": "Bu (⊥ b)", "relative_intensity": 0, "raman_active": false, "kinetic_energy": "O 80%, V 18%"}, {"frequency_cm-1": 377, "symmetry": "Ag", "relative_intensity": null, "raman_active": true, "kinetic_energy": "O 82%, V 16%"}, {"frequency_cm-1": 403, "symmetry": "Bu (⊥ b)", "relative_intensity": 3, "raman_active": false, "kinetic_energy": "O 82%"}, {"frequency_cm-1": 404, "symmetry": "Ag", "relative_intensity": null, "raman_active": true, "kinetic_energy": "O 75%, V 24%"}, {"frequency_cm-1": 445, "symmetry": "Bu (⊥ b)", "relative_intensity": 51, "raman_active": false, "kinetic_energy": "O 84%"}, {"frequency_cm-1": 455, "symmetry": "Au (∥ b)", "relative_intensity": 3, "raman_active": false, "kinetic_energy": "O 96%"}, {"frequency_cm-1": 458, "symmetry": "Bg", "relative_intensity": null, "raman_active": true, "kinetic_energy": "O 97%"}, {"frequency_cm-1": 473, "symmetry": "Ag", "relative_intensity": null, "raman_active": true, "kinetic_energy": "O 90%"}, {"frequency_cm-1": 539, "symmetry": "Bu (⊥ b)", "relative_intensity": 41, "raman_active": false, "kinetic_energy": "O 84%"}, {"frequency_cm-1": 557, "symmetry": "Ag", "relative_intensity": null, "raman_active": true, "kinetic_energy": "O 85%"}, {"frequency_cm-1": 593, "symmetry": "Au (∥ b)", "relative_intensity": 100, "raman_active": false, "kinetic_energy": "O 83%"}, {"frequency_cm-1": 595, "symmetry": "Bg", "relative_intensity": null, "raman_active": true, "kinetic_energy": "O 85%"}, {"frequency_cm-1": 697, "symmetry": "Ag", "relative_intensity": null, "raman_active": true, "kinetic_energy": "O 75%, V 24%", "motion": "stretches V–O"}, {"frequency_cm-1": 698, "symmetry": "Au (∥ b)", "relative_intensity": 5, "raman_active": false, "kinetic_energy": "O 80%, V 16%", "motion": "stretches V–O"}, {"frequency_cm-1": 709, "symmetry": "Bg", "relative_intensity": null, "raman_active": true, "kinetic_energy": "O 79%, V 16%", "motion": "stretches V–O"}, {"frequency_cm-1": 723, "symmetry": "Bu (⊥ b)", "relative_intensity": 80, "raman_active": false, "kinetic_energy": "O 79%, V 20%", "motion": "stretches V–O"}, {"frequency_cm-1": 734, "symmetry": "Bu (⊥ b)", "relative_intensity": 75, "raman_active": false, "kinetic_energy": "O 85%"}, {"frequency_cm-1": 744, "symmetry": "Ag", "relative_intensity": null, "raman_active": true, "kinetic_energy": "O 82%, V 16%", "motion": "stretches V–O"}, {"frequency_cm-1": 764, "symmetry": "Au (∥ b)", "relative_intensity": 6, "raman_active": false, "kinetic_energy": "O 89%"}, {"frequency_cm-1": 770, "symmetry": "Ag", "relative_intensity": null, "raman_active": true, "kinetic_energy": "O 82%"}, {"frequency_cm-1": 770, "symmetry": "Bg", "relative_intensity": null, "raman_active": true, "kinetic_energy": "O 88%"}, {"frequency_cm-1": 785, "symmetry": "Bu (⊥ b)", "relative_intensity": 19, "raman_active": false, "kinetic_energy": "O 85%", "motion": "stretches V–O"}, {"frequency_cm-1": 809, "symmetry": "Ag", "relative_intensity": null, "raman_active": true, "kinetic_energy": "O 82%, V 17%", "motion": "stretches V–O"}, {"frequency_cm-1": 819, "symmetry": "Bu (⊥ b)", "relative_intensity": 29, "raman_active": false, "kinetic_energy": "O 76%, V 23%", "motion": "stretches V–O"}, {"frequency_cm-1": 896, "symmetry": "Au (∥ b)", "relative_intensity": 45, "raman_active": false, "kinetic_energy": "O 67%, V 33%", "motion": "stretches V–O"}, {"frequency_cm-1": 905, "symmetry": "Bg", "relative_intensity": null, "raman_active": true, "kinetic_energy": "O 66%, V 34%", "motion": "stretches V–O"}, {"frequency_cm-1": 912, "symmetry": "Bu (⊥ b)", "relative_intensity": 28, "raman_active": false, "kinetic_energy": "O 84%, V 16%", "motion": "stretches V–O"}, {"frequency_cm-1": 912, "symmetry": "Ag", "relative_intensity": null, "raman_active": true, "kinetic_energy": "O 86%", "motion": "stretches V–O"}, {"frequency_cm-1": 943, "symmetry": "Ag", "relative_intensity": null, "raman_active": true, "kinetic_energy": "O 74%, V 26%", "motion": "stretches V–O"}, {"frequency_cm-1": 951, "symmetry": "Bu (⊥ b)", "relative_intensity": 28, "raman_active": false, "kinetic_energy": "O 81%, V 19%", "motion": "stretches V–O"}, {"frequency_cm-1": 957, "symmetry": "Ag", "relative_intensity": null, "raman_active": true, "kinetic_energy": "O 77%, V 23%", "motion": "stretches V–O"}, {"frequency_cm-1": 967, "symmetry": "Bu (⊥ b)", "relative_intensity": 36, "raman_active": false, "kinetic_energy": "O 70%, V 30%", "motion": "stretches V–O"}]}, "ground_state": {"method": "r²SCAN", "program": "dft", "energy_above_hull_meV_per_atom": 2, "magnetic_order": "none"}, "notes_on_the_results": {"notes": ["The second strongest line, at 723 cm⁻¹, is 80% as strong as the strongest, so a small error could make them change places.", "The Born charges, as means over directions and each element's atoms, are 2.95 for Ba, 3.43 for V, 4.21 for Te and −1.93 for O. A line's dipole needn't follow from the mean Born charges, since their principal values run from 2.23 to 3.46 for Ba, from 2.50 to 4.36 for V, from 2.52 to 6.10 for Te and from −4.71 to −0.69 for O."]}, "run_times": {"this_property": ["r²SCAN DFPT Γ-point phonons, permittivity and Born charges with their ground state (34 atoms, 3×3×3 k-mesh, further k-points of its own for the field's response): 8 s on one H100 GPU."]}}